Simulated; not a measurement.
{"material": "amorphous Lu₀.₆Zr₀.₄O₁.₇ on GaN", "family": "amorphous insulators on GaN and silicon carbide", "design": {"channel": "GaN", "host": "Lu", "guest": "Zr", "share": 0.4, "nitrogen": 0}, "what": "one periodic stack of amorphous Lu₀.₆Zr₀.₄O₁.₇ and GaN(0001), with two interfaces", "formula": "Ga120Lu24Zr16H18N120O77", "method": "Quenched from the melt with the learned potential PET-MAD, and partly relaxed in r²SCAN with the channel's inner planes held. The barriers use this stack's line-up, HSE06 edges for the channel, and dielectric-dependent PBE0 edges for the vibrating glass. The channel is two mirrored halves, whose backs are capped with hydrogen and face each other across a gap.", "check_against_measurements": {"summary": "Barriers for holes were compared with 18 photoemission values from three groups, mostly of simple oxides on GaN. A change of insulator within one group's values was 0.63 eV off, against 1.03 eV for predicting no change, but among the metal oxides alone it was hardly better than predicting no change. Barriers for electrons failed the same check (1.6 eV off, no better than no change), and oxynitrides, the interface's own dipole and the other properties are unchecked.", "properties": {"barrier for holes": {"bar": "missed, with an error in a change of 0.63 eV, where 0.5 was allowed and predicting no change gives 1.03", "least_change_taken_as_resolved": "0.65 eV"}}, "failed": {"barrier for electrons": "an error in a change of 1.63 eV, against a bar of 0.50 and 1.60 for predicting no change"}}, "known_limit": "Against 12 measured cases on GaN and SiC, ten of this method's conduction edges were within about 0.8 eV, as often high as low. MgO's was about 3 eV too low, and that of an oxide of Al and Ti 1.5 eV too high. So a change in the barrier for electrons between insulators was no better than predicting none.", "caveats": ["By our own rule, a cell is partly crystallised if its cations' strongest Bragg peak is over half a perfect crystal's. Glassy ones have 0.15 to 0.4 of it, and some lie between.", "The hybrid's gaps of these glasses can miss those of real films by about 2 eV either way. Silica's is 9.9 eV against a measured 8.9 (Afanas'ev and Stesmans, 2000), and MgO's barriers on GaN are 2.3 eV for holes and 0.1 for electrons, against a measured 1.2 and 2.8 (Supardan and colleagues, 2019)."], "quench_ps": 13.8, "partly_crystallised": false, "strongest_bragg_peak_of_the_cations": 0.218, "barriers_ev": {"electrons": 1.424, "holes": 1.177}, "r2scan_gap_at_one_k_point_ev": 2.413, "largest_force_left_ev_angstrom": 0.501, "structure_from_learned_potential": {"lattice_angstrom": [[9.567, 5.524, 0.0], [-9.567, 5.524, 0.0], [0.0, 0.0, 45.082]], "sites_fractional": [["Ga", 0.0021, 0.5043, 0.6215], ["Ga", 0.1638, 0.8355, 0.6222], ["Ga", 0.9909, 0.9954, 0.6225], ["Ga", 0.1652, 0.3356, 0.6196], ["Ga", 0.3329, 0.6721, 0.6232], ["Ga", 0.3328, 0.168, 0.6239], ["Ga", 0.4969, 0.5056, 0.6233], ["Ga", 0.6641, 0.833, 0.6213], ["Ga", 0.5038, 0.0036, 0.6215], ["Ga", 0.6668, 0.3345, 0.6221], ["Ga", 0.8338, 0.6652, 0.6217], ["Ga", 0.8347, 0.1701, 0.6192], ["N", 0.1673, 0.6704, 0.6081], ["N", 0.3333, 0.0024, 0.6091], ["N", 0.1641, 0.1652, 0.6088], ["N", 0.3326, 0.5049, 0.6081], ["N", 0.4979, 0.8336, 0.6076], ["N", 0.4993, 0.3372, 0.6097], ["N", 0.6661, 0.6658, 0.6083], ["N", 0.8294, 0.0003, 0.6069], ["N", 0.6664, 0.1704, 0.607], ["N", 0.8329, 0.4991, 0.6076], ["N", 0.998, 0.8335, 0.6078], ["N", 0.001, 0.3382, 0.6068], ["Ga", 0.1672, 0.6672, 0.5648], ["Ga", 0.3333, 0.0004, 0.5652], ["Ga", 0.1663, 0.1657, 0.5651], ["Ga", 0.3341, 0.5015, 0.5647], ["Ga", 0.4995, 0.8331, 0.5646], ["Ga", 0.4997, 0.3339, 0.5655], ["Ga", 0.6666, 0.6663, 0.5649], ["Ga", 0.833, 0.9996, 0.5642], ["Ga", 0.6662, 0.1671, 0.5641], ["Ga", 0.8331, 0.4997, 0.5645], ["Ga", 0.9999, 0.8333, 0.5647], ["Ga", 0.0002, 0.3343, 0.5639], ["N", 0.0, 0.5, 0.5506], ["N", 0.1667, 0.8333, 0.5506], ["N", 0.0, 0.0, 0.5506], ["N", 0.1667, 0.3333, 0.5506], ["N", 0.3333, 0.6667, 0.5506], ["N", 0.3333, 0.1667, 0.5506], ["N", 0.5, 0.5, 0.5506], ["N", 0.6667, 0.8333, 0.5506], ["N", 0.5, 0.0, 0.5506], ["N", 0.6667, 0.3333, 0.5506], ["N", 0.8333, 0.6667, 0.5506], ["N", 0.8333, 0.1667, 0.5506], ["Ga", 0.0, 0.5, 0.5071], ["Ga", 0.1667, 0.8333, 0.5071], ["Ga", 0.0, 0.0, 0.5071], ["Ga", 0.1667, 0.3333, 0.5071], ["Ga", 0.3333, 0.6667, 0.5071], ["Ga", 0.3333, 0.1667, 0.5071], ["Ga", 0.5, 0.5, 0.5071], ["Ga", 0.6667, 0.8333, 0.5071], ["Ga", 0.5, 0.0, 0.5071], ["Ga", 0.6667, 0.3333, 0.5071], ["Ga", 0.8333, 0.6667, 0.5071], ["Ga", 0.8333, 0.1667, 0.5071], ["N", 0.1667, 0.6667, 0.4929], ["N", 0.3333, 1.0, 0.4929], ["N", 0.1667, 0.1667, 0.4929], ["N", 0.3333, 0.5, 0.4929], ["N", 0.5, 0.8333, 0.4929], ["N", 0.5, 0.3333, 0.4929], ["N", 0.6667, 0.6667, 0.4929], ["N", 0.8333, 1.0, 0.4929], ["N", 0.6667, 0.1667, 0.4929], ["N", 0.8333, 0.5, 0.4929], ["N", 0.0, 0.8333, 0.4929], ["N", 1.0, 0.3333, 0.4929], ["Ga", 0.1667, 0.6667, 0.4495], ["Ga", 0.3333, 1.0, 0.4495], ["Ga", 0.1667, 0.1667, 0.4495], ["Ga", 0.3333, 0.5, 0.4495], ["Ga", 0.5, 0.8333, 0.4495], ["Ga", 0.5, 0.3333, 0.4495], ["Ga", 0.6667, 0.6667, 0.4495], ["Ga", 0.8333, 1.0, 0.4495], ["Ga", 0.6667, 0.1667, 0.4495], ["Ga", 0.8333, 0.5, 0.4495], ["Ga", 0.0, 0.8333, 0.4495], ["Ga", 1.0, 0.3333, 0.4495], ["N", 0.0, 0.5, 0.4353], ["N", 0.1667, 0.8333, 0.4353], ["N", 0.0, 0.0, 0.4353], ["N", 0.1667, 0.3333, 0.4353], ["N", 0.3333, 0.6667, 0.4353], ["N", 0.3333, 0.1667, 0.4353], ["N", 0.5, 0.5, 0.4353], ["N", 0.6667, 0.8333, 0.4353], ["N", 0.5, 0.0, 0.4353], ["N", 0.6667, 0.3333, 0.4353], ["N", 0.8333, 0.6667, 0.4353], ["N", 0.8333, 0.1667, 0.4353], ["Ga", 0.0, 0.5, 0.3919], ["Ga", 0.1667, 0.8333, 0.3919], ["Ga", 0.0, 0.0, 0.3919], ["Ga", 0.1667, 0.3333, 0.3919], ["Ga", 0.3333, 0.6667, 0.3919], ["Ga", 0.3333, 0.1667, 0.3919], ["Ga", 0.5, 0.5, 0.3919], ["Ga", 0.6667, 0.8333, 0.3919], ["Ga", 0.5, 0.0, 0.3919], ["Ga", 0.6667, 0.3333, 0.3919], ["Ga", 0.8333, 0.6667, 0.3919], ["Ga", 0.8333, 0.1667, 0.3919], ["N", 0.1667, 0.6667, 0.3777], ["N", 0.3333, 1.0, 0.3777], ["N", 0.1667, 0.1667, 0.3777], ["N", 0.3333, 0.5, 0.3777], ["N", 0.5, 0.8333, 0.3777], ["N", 0.5, 0.3333, 0.3777], ["N", 0.6667, 0.6667, 0.3777], ["N", 0.8333, 1.0, 0.3777], ["N", 0.6667, 0.1667, 0.3777], ["N", 0.8333, 0.5, 0.3777], ["N", 0.0, 0.8333, 0.3777], ["N", 1.0, 0.3333, 0.3777], ["H", 0.3333, 1.0, 0.3551], ["H", 0.1667, 0.1667, 0.3551], ["H", 0.3333, 0.5, 0.3551], ["H", 0.5, 0.8333, 0.3551], ["H", 0.6667, 0.6667, 0.3551], ["H", 0.6667, 0.1667, 0.3551], ["H", 0.8333, 0.5, 0.3551], ["H", 0.0, 0.8333, 0.3551], ["H", 1.0, 0.3333, 0.3551], ["Ga", 0.9958, 0.496, 0.0011], ["Ga", 0.1719, 0.8369, 0.9994], ["Ga", 0.0012, 0.9946, 0.0005], ["Ga", 0.1597, 0.3235, 0.0009], ["Ga", 0.3239, 0.6581, 0.0015], ["Ga", 0.3342, 0.1666, 0.9993], ["Ga", 0.4968, 0.5008, 0.9992], ["Ga", 0.6624, 0.8313, 0.9991], ["Ga", 0.5021, 0.0006, 0.0016], ["Ga", 0.6637, 0.337, 0.0015], ["Ga", 0.8353, 0.666, 0.9997], ["Ga", 0.8352, 0.1662, 0.9986], ["N", 0.1619, 0.6664, 0.0139], ["N", 0.3351, 0.0008, 0.0146], ["N", 0.1663, 0.1609, 0.0145], ["N", 0.3277, 0.4926, 0.0145], ["N", 0.4946, 0.8282, 0.0143], ["N", 0.4962, 0.3349, 0.0142], ["N", 0.6675, 0.6673, 0.0133], ["N", 0.8325, 0.9982, 0.0126], ["N", 0.6707, 0.1699, 0.0138], ["N", 0.8327, 0.5013, 0.0151], ["N", 0.0023, 0.8303, 0.0142], ["N", 0.9966, 0.3294, 0.0151], ["Ga", 0.1659, 0.667, 0.0576], ["Ga", 0.3332, 0.0002, 0.0577], ["Ga", 0.1671, 0.1659, 0.0577], ["Ga", 0.3329, 0.4986, 0.0577], ["Ga", 0.4994, 0.8325, 0.0576], ["Ga", 0.4991, 0.3336, 0.0575], ["Ga", 0.667, 0.6667, 0.057], ["Ga", 0.8332, 0.0, 0.057], ["Ga", 0.6682, 0.1676, 0.0575], ["Ga", 0.8336, 0.5007, 0.058], ["Ga", 0.0004, 0.8326, 0.0575], ["Ga", 0.9994, 0.3325, 0.0579], ["N", 0.0, 0.5, 0.0718], ["N", 0.1667, 0.8333, 0.0718], ["N", 0.0, 0.0, 0.0718], ["N", 0.1667, 0.3333, 0.0718], ["N", 0.3333, 0.6667, 0.0718], ["N", 0.3333, 0.1667, 0.0718], ["N", 0.5, 0.5, 0.0718], ["N", 0.6667, 0.8333, 0.0718], ["N", 0.5, 0.0, 0.0718], ["N", 0.6667, 0.3333, 0.0718], ["N", 0.8333, 0.6667, 0.0718], ["N", 0.8333, 0.1667, 0.0718], ["Ga", 0.0, 0.5, 0.1152], ["Ga", 0.1667, 0.8333, 0.1152], ["Ga", 0.0, 0.0, 0.1152], ["Ga", 0.1667, 0.3333, 0.1152], ["Ga", 0.3333, 0.6667, 0.1152], ["Ga", 0.3333, 0.1667, 0.1152], ["Ga", 0.5, 0.5, 0.1152], ["Ga", 0.6667, 0.8333, 0.1152], ["Ga", 0.5, 0.0, 0.1152], ["Ga", 0.6667, 0.3333, 0.1152], ["Ga", 0.8333, 0.6667, 0.1152], ["Ga", 0.8333, 0.1667, 0.1152], ["N", 0.1667, 0.6667, 0.1294], ["N", 0.3333, 1.0, 0.1294], ["N", 0.1667, 0.1667, 0.1294], ["N", 0.3333, 0.5, 0.1294], ["N", 0.5, 0.8333, 0.1294], ["N", 0.5, 0.3333, 0.1294], ["N", 0.6667, 0.6667, 0.1294], ["N", 0.8333, 1.0, 0.1294], ["N", 0.6667, 0.1667, 0.1294], ["N", 0.8333, 0.5, 0.1294], ["N", 0.0, 0.8333, 0.1294], ["N", 1.0, 0.3333, 0.1294], ["Ga", 0.1667, 0.6667, 0.1728], ["Ga", 0.3333, 1.0, 0.1728], ["Ga", 0.1667, 0.1667, 0.1728], ["Ga", 0.3333, 0.5, 0.1728], ["Ga", 0.5, 0.8333, 0.1728], ["Ga", 0.5, 0.3333, 0.1728], ["Ga", 0.6667, 0.6667, 0.1728], ["Ga", 0.8333, 1.0, 0.1728], ["Ga", 0.6667, 0.1667, 0.1728], ["Ga", 0.8333, 0.5, 0.1728], ["Ga", 0.0, 0.8333, 0.1728], ["Ga", 1.0, 0.3333, 0.1728], ["N", 0.0, 0.5, 0.187], ["N", 0.1667, 0.8333, 0.187], ["N", 0.0, 0.0, 0.187], ["N", 0.1667, 0.3333, 0.187], ["N", 0.3333, 0.6667, 0.187], ["N", 0.3333, 0.1667, 0.187], ["N", 0.5, 0.5, 0.187], ["N", 0.6667, 0.8333, 0.187], ["N", 0.5, 0.0, 0.187], ["N", 0.6667, 0.3333, 0.187], ["N", 0.8333, 0.6667, 0.187], ["N", 0.8333, 0.1667, 0.187], ["Ga", 0.0, 0.5, 0.2304], ["Ga", 0.1667, 0.8333, 0.2304], ["Ga", 0.0, 0.0, 0.2304], ["Ga", 0.1667, 0.3333, 0.2304], ["Ga", 0.3333, 0.6667, 0.2304], ["Ga", 0.3333, 0.1667, 0.2304], ["Ga", 0.5, 0.5, 0.2304], ["Ga", 0.6667, 0.8333, 0.2304], ["Ga", 0.5, 0.0, 0.2304], ["Ga", 0.6667, 0.3333, 0.2304], ["Ga", 0.8333, 0.6667, 0.2304], ["Ga", 0.8333, 0.1667, 0.2304], ["N", 0.1667, 0.6667, 0.2446], ["N", 0.3333, 1.0, 0.2446], ["N", 0.1667, 0.1667, 0.2446], ["N", 0.3333, 0.5, 0.2446], ["N", 0.5, 0.8333, 0.2446], ["N", 0.5, 0.3333, 0.2446], ["N", 0.6667, 0.6667, 0.2446], ["N", 0.8333, 1.0, 0.2446], ["N", 0.6667, 0.1667, 0.2446], ["N", 0.8333, 0.5, 0.2446], ["N", 0.0, 0.8333, 0.2446], ["N", 1.0, 0.3333, 0.2446], ["H", 0.3333, 1.0, 0.2673], ["H", 0.1667, 0.1667, 0.2673], ["H", 0.3333, 0.5, 0.2673], ["H", 0.5, 0.8333, 0.2673], ["H", 0.6667, 0.6667, 0.2673], ["H", 0.6667, 0.1667, 0.2673], ["H", 0.8333, 0.5, 0.2673], ["H", 0.0, 0.8333, 0.2673], ["H", 1.0, 0.3333, 0.2673], ["O", 0.1931, 0.8655, 0.9568], ["O", 0.5623, 0.5324, 0.8392], ["Lu", 0.5072, 0.3577, 0.6888], ["O", 0.2931, 0.308, 0.7779], ["Zr", 0.015, 0.8113, 0.9315], ["O", 0.6714, 0.3342, 0.6645], ["O", 0.4071, 0.8746, 0.8473], ["Lu", 0.753, 0.3057, 0.8147], ["O", 0.9277, 0.7808, 0.715], ["O", 0.1075, 0.7283, 0.9023], ["Zr", 0.3738, 0.0316, 0.9351], ["O", 0.3296, 0.3524, 0.7134], ["O", 0.1863, 0.8618, 0.809], ["O", 0.997, 0.5106, 0.6631], ["Zr", 0.5427, 0.809, 0.7456], ["O", 0.8422, 0.6542, 0.6625], ["O", 0.1844, 0.7272, 0.7204], ["O", 0.1175, 0.4247, 0.7188], ["O", 0.2734, 0.3497, 0.8482], ["Lu", 0.0126, 0.6548, 0.8152], ["Lu", 0.6985, 0.007, 0.6853], ["O", 0.912, 0.7525, 0.8405], ["O", 0.7955, 0.4371, 0.8525], ["Zr", 0.7973, 0.3274, 0.9373], ["Lu", 0.4134, 0.3239, 0.8163], ["O", 0.3571, 0.6187, 0.8465], ["Lu", 0.4859, 0.7815, 0.8171], ["O", 0.6318, 0.8341, 0.9585], ["O", 0.7926, 0.194, 0.7168], ["Lu", 0.3447, 0.8807, 0.6888], ["O", 0.6731, 0.3723, 0.9613], ["O", 0.1091, 0.2743, 0.9617], ["O", 0.0611, 0.1276, 0.7266], ["O", 0.0464, 0.4035, 0.7789], ["Lu", 0.2856, 0.1708, 0.7451], ["O", 0.359, 0.098, 0.8935], ["O", 0.5018, 0.5364, 0.9586], ["Lu", 0.9618, 0.2391, 0.7472], ["O", 0.0908, 0.5764, 0.8487], ["O", 0.5294, 0.2815, 0.7309], ["Zr", 0.8398, 0.3453, 0.6848], ["O", 0.1659, 0.3431, 0.6612], ["O", 0.3939, 0.0924, 0.778], ["O", 0.645, 0.0505, 0.8133], ["Lu", 0.5812, 0.281, 0.8804], ["O", 0.9041, 0.0682, 0.7806], ["Lu", 0.6628, 0.5462, 0.9298], ["O", 0.5165, 0.0218, 0.9612], ["O", 0.5234, 0.0029, 0.6617], ["Zr", 0.1804, 0.5667, 0.7535], ["O", 0.6626, 0.8273, 0.6618], ["Zr", 0.8383, 0.8505, 0.8746], ["Zr", 0.9302, 0.5505, 0.883], ["Lu", 0.5528, 0.1176, 0.7472], ["O", 0.5943, 0.6757, 0.9013], ["O", 0.8136, 0.5295, 0.7966], ["O", 0.5452, 0.2405, 0.8333], ["Zr", 0.9852, 0.1052, 0.9318], ["O", 0.3088, 0.5572, 0.9037], ["O", 0.3137, 0.5766, 0.7864], ["Lu", 0.2012, 0.1522, 0.8763], ["O", 0.8521, 0.6982, 0.8994], ["O", 0.8515, 0.6759, 0.9581], ["O", 0.4229, 0.8619, 0.7725], ["Lu", 0.134, 0.4387, 0.9332], ["O", 0.7275, 0.8767, 0.7225], ["O", 0.6188, 0.5527, 0.7217], ["O", 0.7281, 0.2794, 0.7682], ["O", 0.3897, 0.6346, 0.7272], ["Lu", 0.0607, 0.9581, 0.8123], ["O", 0.3494, 0.1612, 0.9587], ["Lu", 0.4403, 0.495, 0.755], ["O", 0.8785, 0.8012, 0.7856], ["Zr", 0.0055, 0.6808, 0.6919], ["O", 0.1156, 0.2487, 0.9049], ["O", 0.9624, 0.4097, 0.9051], ["O", 0.0384, 0.9679, 0.9025], ["O", 0.9727, 0.0277, 0.8479], ["O", 0.7041, 0.8339, 0.8378], ["Lu", 0.9202, 0.9204, 0.7465], ["O", 0.8287, 0.1557, 0.9539], ["Lu", 0.7255, 0.4605, 0.7516], ["O", 0.321, 0.005, 0.7238], ["Lu", 0.159, 0.44, 0.824], ["O", 0.483, 0.5177, 0.6651], ["O", 0.1581, 0.825, 0.6635], ["Lu", 0.729, 0.718, 0.6902], ["O", 0.4816, 0.3892, 0.8959], ["Zr", 0.7177, 0.6513, 0.8086], ["O", 0.8728, 0.496, 0.7155], ["O", 0.331, 0.1813, 0.6652], ["Lu", 0.6464, 0.9925, 0.9269], ["Lu", 0.1363, 0.1571, 0.6821], ["O", 0.5981, 0.7272, 0.7802], ["O", 0.9222, 0.2626, 0.8293], ["Lu", 0.2856, 0.7257, 0.8787], ["Zr", 0.2331, 0.876, 0.761], ["O", 0.289, 0.6144, 0.9613], ["O", 0.3239, 0.6716, 0.6651], ["O", 0.9762, 0.4588, 0.9611], ["O", 0.1244, 0.9793, 0.7647], ["Zr", 0.4611, 0.6802, 0.9361], ["O", 0.8116, 0.9851, 0.903], ["O", 0.0922, 0.6686, 0.7717], ["O", 0.5324, 0.9475, 0.718], ["O", 0.2568, 0.1091, 0.8329], ["Zr", 0.8273, 0.0603, 0.8211], ["Zr", 0.2931, 0.5008, 0.6881], ["O", 0.0025, 0.97, 0.9593], ["O", 0.6312, 0.1653, 0.9115], ["O", 0.8394, 0.1891, 0.6598], ["O", 0.5759, 0.4726, 0.7836], ["Zr", 0.4377, 0.5207, 0.8735], ["Lu", 0.3969, 0.0276, 0.8233], ["O", 0.4383, 0.8392, 0.9144], ["O", 0.9718, 0.9913, 0.6625], ["O", 0.7491, 0.438, 0.908]]}, "structure_after_r2scan": {"lattice_angstrom": [[9.567, 5.524, 0.0], [-9.567, 5.524, 0.0], [0.0, 0.0, 45.082]], "sites_fractional": [["Ga", 0.0044, 0.5061, 0.6218], ["Ga", 0.1666, 0.8372, 0.623], ["Ga", 0.9939, 0.9987, 0.623], ["Ga", 0.1683, 0.3374, 0.6205], ["Ga", 0.3353, 0.6732, 0.6237], ["Ga", 0.3338, 0.1692, 0.6241], ["Ga", 0.5006, 0.5072, 0.6239], ["Ga", 0.6668, 0.8342, 0.6214], ["Ga", 0.5062, 0.0044, 0.6218], ["Ga", 0.6674, 0.3359, 0.6217], ["Ga", 0.8374, 0.6674, 0.6222], ["Ga", 0.8371, 0.1721, 0.6197], ["N", 0.1697, 0.6722, 0.6084], ["N", 0.3358, 0.0039, 0.6093], ["N", 0.1664, 0.1675, 0.6088], ["N", 0.3358, 0.5065, 0.6085], ["N", 0.5, 0.8345, 0.6077], ["N", 0.5, 0.3382, 0.6096], ["N", 0.6693, 0.6671, 0.6085], ["N", 0.8318, 0.0024, 0.6071], ["N", 0.6686, 0.1717, 0.6071], ["N", 0.8349, 0.5006, 0.6077], ["N", 0.0011, 0.8361, 0.6082], ["N", 0.0042, 0.3401, 0.6072], ["Ga", 0.1676, 0.6676, 0.5651], ["Ga", 0.3335, 0.0006, 0.5655], ["Ga", 0.1666, 0.1661, 0.5653], ["Ga", 0.3343, 0.5016, 0.5651], ["Ga", 0.4997, 0.8331, 0.5648], ["Ga", 0.4997, 0.3341, 0.5655], ["Ga", 0.667, 0.6663, 0.5651], ["Ga", 0.8333, 0.9999, 0.5644], ["Ga", 0.6665, 0.1672, 0.5643], ["Ga", 0.8336, 0.5001, 0.5647], ["Ga", 0.0003, 0.8338, 0.565], ["Ga", 0.0008, 0.3346, 0.5643], ["N", 0.0, 0.5, 0.5506], ["N", 0.1667, 0.8333, 0.5506], ["N", 0.0, 0.0, 0.5506], ["N", 0.1667, 0.3333, 0.5506], ["N", 0.3333, 0.6667, 0.5506], ["N", 0.3333, 0.1667, 0.5506], ["N", 0.5, 0.5, 0.5506], ["N", 0.6667, 0.8333, 0.5506], ["N", 0.5, 0.0, 0.5506], ["N", 0.6667, 0.3333, 0.5506], ["N", 0.8333, 0.6667, 0.5506], ["N", 0.8333, 0.1667, 0.5506], ["Ga", 0.0, 0.5, 0.5071], ["Ga", 0.1667, 0.8333, 0.5071], ["Ga", 0.0, 0.0, 0.5071], ["Ga", 0.1667, 0.3333, 0.5071], ["Ga", 0.3333, 0.6667, 0.5071], ["Ga", 0.3333, 0.1667, 0.5071], ["Ga", 0.5, 0.5, 0.5071], ["Ga", 0.6667, 0.8333, 0.5071], ["Ga", 0.5, 0.0, 0.5071], ["Ga", 0.6667, 0.3333, 0.5071], ["Ga", 0.8333, 0.6667, 0.5071], ["Ga", 0.8333, 0.1667, 0.5071], ["N", 0.1667, 0.6667, 0.4929], ["N", 0.3333, 1.0, 0.4929], ["N", 0.1667, 0.1667, 0.4929], ["N", 0.3333, 0.5, 0.4929], ["N", 0.5, 0.8333, 0.4929], ["N", 0.5, 0.3333, 0.4929], ["N", 0.6667, 0.6667, 0.4929], ["N", 0.8333, 1.0, 0.4929], ["N", 0.6667, 0.1667, 0.4929], ["N", 0.8333, 0.5, 0.4929], ["N", 0.0, 0.8333, 0.4929], ["N", 1.0, 0.3333, 0.4929], ["Ga", 0.1667, 0.6667, 0.4495], ["Ga", 0.3333, 1.0, 0.4495], ["Ga", 0.1667, 0.1667, 0.4495], ["Ga", 0.3333, 0.5, 0.4495], ["Ga", 0.5, 0.8333, 0.4495], ["Ga", 0.5, 0.3333, 0.4495], ["Ga", 0.6667, 0.6667, 0.4495], ["Ga", 0.8333, 1.0, 0.4495], ["Ga", 0.6667, 0.1667, 0.4495], ["Ga", 0.8333, 0.5, 0.4495], ["Ga", 0.0, 0.8333, 0.4495], ["Ga", 1.0, 0.3333, 0.4495], ["N", 0.0, 0.5, 0.4353], ["N", 0.1667, 0.8333, 0.4353], ["N", 0.0, 0.0, 0.4353], ["N", 0.1667, 0.3333, 0.4353], ["N", 0.3333, 0.6667, 0.4353], ["N", 0.3333, 0.1667, 0.4353], ["N", 0.5, 0.5, 0.4353], ["N", 0.6667, 0.8333, 0.4353], ["N", 0.5, 0.0, 0.4353], ["N", 0.6667, 0.3333, 0.4353], ["N", 0.8333, 0.6667, 0.4353], ["N", 0.8333, 0.1667, 0.4353], ["Ga", 0.0, 0.5, 0.3919], ["Ga", 0.1667, 0.8333, 0.3919], ["Ga", 0.0, 0.0, 0.3919], ["Ga", 0.1667, 0.3333, 0.3919], ["Ga", 0.3333, 0.6667, 0.3919], ["Ga", 0.3333, 0.1667, 0.3919], ["Ga", 0.5, 0.5, 0.3919], ["Ga", 0.6667, 0.8333, 0.3919], ["Ga", 0.5, 0.0, 0.3919], ["Ga", 0.6667, 0.3333, 0.3919], ["Ga", 0.8333, 0.6667, 0.3919], ["Ga", 0.8333, 0.1667, 0.3919], ["N", 0.1667, 0.6667, 0.3777], ["N", 0.3333, 1.0, 0.3777], ["N", 0.1667, 0.1667, 0.3777], ["N", 0.3333, 0.5, 0.3777], ["N", 0.5, 0.8333, 0.3777], ["N", 0.5, 0.3333, 0.3777], ["N", 0.6667, 0.6667, 0.3777], ["N", 0.8333, 1.0, 0.3777], ["N", 0.6667, 0.1667, 0.3777], ["N", 0.8333, 0.5, 0.3777], ["N", 0.0, 0.8333, 0.3777], ["N", 1.0, 0.3333, 0.3777], ["H", 0.3333, 1.0, 0.3551], ["H", 0.1667, 0.1667, 0.3551], ["H", 0.3333, 0.5, 0.3551], ["H", 0.5, 0.8333, 0.3551], ["H", 0.6667, 0.6667, 0.3551], ["H", 0.6667, 0.1667, 0.3551], ["H", 0.8333, 0.5, 0.3551], ["H", 0.0, 0.8333, 0.3551], ["H", 1.0, 0.3333, 0.3551], ["Ga", 0.9941, 0.4915, 0.0001], ["Ga", 0.1682, 0.8308, 0.0006], ["Ga", 0.0006, 0.9921, 0.0007], ["Ga", 0.1601, 0.3212, 0.0005], ["Ga", 0.3224, 0.6534, 0.0014], ["Ga", 0.3332, 0.1617, 0.9991], ["Ga", 0.4964, 0.4969, 0.9998], ["Ga", 0.6611, 0.8274, 0.9994], ["Ga", 0.502, 0.9976, 0.0023], ["Ga", 0.6641, 0.3345, 0.0], ["Ga", 0.8347, 0.6642, 0.0004], ["Ga", 0.8349, 0.1644, 0.998], ["N", 0.16, 0.6608, 0.0141], ["N", 0.3337, 0.9961, 0.0149], ["N", 0.1665, 0.1585, 0.0145], ["N", 0.3278, 0.4894, 0.0148], ["N", 0.4932, 0.8243, 0.0144], ["N", 0.4969, 0.3306, 0.0138], ["N", 0.6668, 0.6644, 0.0138], ["N", 0.8313, 0.996, 0.0126], ["N", 0.6709, 0.1686, 0.0136], ["N", 0.8318, 0.4979, 0.0147], ["N", 0.001, 0.8279, 0.0149], ["N", 0.9966, 0.3268, 0.0148], ["Ga", 0.1654, 0.6659, 0.0576], ["Ga", 0.3331, 0.9998, 0.0578], ["Ga", 0.1673, 0.1659, 0.0575], ["Ga", 0.3327, 0.4981, 0.0577], ["Ga", 0.4991, 0.8319, 0.0577], ["Ga", 0.4994, 0.333, 0.0572], ["Ga", 0.6669, 0.6665, 0.0572], ["Ga", 0.833, 0.0, 0.0568], ["Ga", 0.6685, 0.168, 0.0573], ["Ga", 0.8334, 0.5, 0.0576], ["Ga", 0.0002, 0.8325, 0.0579], ["Ga", 0.9993, 0.3323, 0.0576], ["N", 0.0, 0.5, 0.0718], ["N", 0.1667, 0.8333, 0.0718], ["N", 0.0, 0.0, 0.0718], ["N", 0.1667, 0.3333, 0.0718], ["N", 0.3333, 0.6667, 0.0718], ["N", 0.3333, 0.1667, 0.0718], ["N", 0.5, 0.5, 0.0718], ["N", 0.6667, 0.8333, 0.0718], ["N", 0.5, 0.0, 0.0718], ["N", 0.6667, 0.3333, 0.0718], ["N", 0.8333, 0.6667, 0.0718], ["N", 0.8333, 0.1667, 0.0718], ["Ga", 0.0, 0.5, 0.1152], ["Ga", 0.1667, 0.8333, 0.1152], ["Ga", 0.0, 0.0, 0.1152], ["Ga", 0.1667, 0.3333, 0.1152], ["Ga", 0.3333, 0.6667, 0.1152], ["Ga", 0.3333, 0.1667, 0.1152], ["Ga", 0.5, 0.5, 0.1152], ["Ga", 0.6667, 0.8333, 0.1152], ["Ga", 0.5, 0.0, 0.1152], ["Ga", 0.6667, 0.3333, 0.1152], ["Ga", 0.8333, 0.6667, 0.1152], ["Ga", 0.8333, 0.1667, 0.1152], ["N", 0.1667, 0.6667, 0.1294], ["N", 0.3333, 1.0, 0.1294], ["N", 0.1667, 0.1667, 0.1294], ["N", 0.3333, 0.5, 0.1294], ["N", 0.5, 0.8333, 0.1294], ["N", 0.5, 0.3333, 0.1294], ["N", 0.6667, 0.6667, 0.1294], ["N", 0.8333, 1.0, 0.1294], ["N", 0.6667, 0.1667, 0.1294], ["N", 0.8333, 0.5, 0.1294], ["N", 0.0, 0.8333, 0.1294], ["N", 1.0, 0.3333, 0.1294], ["Ga", 0.1667, 0.6667, 0.1728], ["Ga", 0.3333, 1.0, 0.1728], ["Ga", 0.1667, 0.1667, 0.1728], ["Ga", 0.3333, 0.5, 0.1728], ["Ga", 0.5, 0.8333, 0.1728], ["Ga", 0.5, 0.3333, 0.1728], ["Ga", 0.6667, 0.6667, 0.1728], ["Ga", 0.8333, 1.0, 0.1728], ["Ga", 0.6667, 0.1667, 0.1728], ["Ga", 0.8333, 0.5, 0.1728], ["Ga", 0.0, 0.8333, 0.1728], ["Ga", 1.0, 0.3333, 0.1728], ["N", 0.0, 0.5, 0.187], ["N", 0.1667, 0.8333, 0.187], ["N", 0.0, 0.0, 0.187], ["N", 0.1667, 0.3333, 0.187], ["N", 0.3333, 0.6667, 0.187], ["N", 0.3333, 0.1667, 0.187], ["N", 0.5, 0.5, 0.187], ["N", 0.6667, 0.8333, 0.187], ["N", 0.5, 0.0, 0.187], ["N", 0.6667, 0.3333, 0.187], ["N", 0.8333, 0.6667, 0.187], ["N", 0.8333, 0.1667, 0.187], ["Ga", 0.0, 0.5, 0.2304], ["Ga", 0.1667, 0.8333, 0.2304], ["Ga", 0.0, 0.0, 0.2304], ["Ga", 0.1667, 0.3333, 0.2304], ["Ga", 0.3333, 0.6667, 0.2304], ["Ga", 0.3333, 0.1667, 0.2304], ["Ga", 0.5, 0.5, 0.2304], ["Ga", 0.6667, 0.8333, 0.2304], ["Ga", 0.5, 0.0, 0.2304], ["Ga", 0.6667, 0.3333, 0.2304], ["Ga", 0.8333, 0.6667, 0.2304], ["Ga", 0.8333, 0.1667, 0.2304], ["N", 0.1667, 0.6667, 0.2446], ["N", 0.3333, 1.0, 0.2446], ["N", 0.1667, 0.1667, 0.2446], ["N", 0.3333, 0.5, 0.2446], ["N", 0.5, 0.8333, 0.2446], ["N", 0.5, 0.3333, 0.2446], ["N", 0.6667, 0.6667, 0.2446], ["N", 0.8333, 1.0, 0.2446], ["N", 0.6667, 0.1667, 0.2446], ["N", 0.8333, 0.5, 0.2446], ["N", 0.0, 0.8333, 0.2446], ["N", 1.0, 0.3333, 0.2446], ["H", 0.3333, 1.0, 0.2673], ["H", 0.1667, 0.1667, 0.2673], ["H", 0.3333, 0.5, 0.2673], ["H", 0.5, 0.8333, 0.2673], ["H", 0.6667, 0.6667, 0.2673], ["H", 0.6667, 0.1667, 0.2673], ["H", 0.8333, 0.5, 0.2673], ["H", 0.0, 0.8333, 0.2673], ["H", 1.0, 0.3333, 0.2673], ["O", 0.1807, 0.8416, 0.9584], ["O", 0.5748, 0.5317, 0.8411], ["Lu", 0.5076, 0.3541, 0.6901], ["O", 0.3064, 0.305, 0.7804], ["Zr", 0.0119, 0.8043, 0.9312], ["O", 0.6708, 0.3388, 0.6638], ["O", 0.4154, 0.8668, 0.8495], ["Lu", 0.7605, 0.2722, 0.8175], ["O", 0.9274, 0.7777, 0.717], ["O", 0.0997, 0.7174, 0.9019], ["Zr", 0.3601, 0.9983, 0.9375], ["O", 0.3319, 0.3486, 0.7149], ["O", 0.1997, 0.8513, 0.8107], ["O", 0.9997, 0.5137, 0.6632], ["Zr", 0.5607, 0.8186, 0.7467], ["O", 0.8507, 0.661, 0.6629], ["O", 0.1933, 0.7287, 0.7206], ["O", 0.1291, 0.4314, 0.7182], ["O", 0.2731, 0.3416, 0.8457], ["Lu", 0.0168, 0.6415, 0.814], ["Lu", 0.7032, 0.0085, 0.6855], ["O", 0.9268, 0.7513, 0.8416], ["O", 0.8381, 0.4667, 0.8401], ["Zr", 0.7954, 0.322, 0.9341], ["Lu", 0.4303, 0.3193, 0.8179], ["O", 0.3585, 0.609, 0.8469], ["Lu", 0.4861, 0.7718, 0.8179], ["O", 0.6274, 0.8208, 0.959], ["O", 0.7861, 0.2022, 0.7168], ["Lu", 0.3505, 0.8841, 0.6899], ["O", 0.6739, 0.3686, 0.9594], ["O", 0.1102, 0.2709, 0.9615], ["O", 0.0633, 0.1273, 0.7295], ["O", 0.0559, 0.4043, 0.778], ["Lu", 0.2875, 0.1668, 0.747], ["O", 0.3476, 0.063, 0.8971], ["O", 0.503, 0.5246, 0.9593], ["Lu", 0.9571, 0.244, 0.746], ["O", 0.101, 0.5719, 0.8498], ["O", 0.5374, 0.2818, 0.7318], ["Zr", 0.8383, 0.35, 0.684], ["O", 0.1774, 0.3476, 0.6619], ["O", 0.405, 0.0928, 0.7793], ["O", 0.6451, 0.0332, 0.8154], ["Lu", 0.5452, 0.2416, 0.8838], ["O", 0.8272, 0.0538, 0.769], ["Lu", 0.672, 0.5435, 0.9313], ["O", 0.5186, 0.0148, 0.9621], ["O", 0.528, 0.0036, 0.662], ["Zr", 0.1963, 0.5693, 0.7532], ["O", 0.6688, 0.8294, 0.6617], ["Zr", 0.8527, 0.8588, 0.8739], ["Zr", 0.9247, 0.5518, 0.8793], ["Lu", 0.5719, 0.1277, 0.7485], ["O", 0.5789, 0.6425, 0.9038], ["O", 0.8504, 0.6191, 0.7862], ["O", 0.5619, 0.2308, 0.8374], ["Zr", 0.9847, 0.099, 0.9324], ["O", 0.3041, 0.5485, 0.9037], ["O", 0.3239, 0.5708, 0.7872], ["Lu", 0.2108, 0.1584, 0.8781], ["O", 0.8511, 0.6955, 0.9], ["O", 0.8511, 0.6719, 0.9589], ["O", 0.4281, 0.8572, 0.774], ["Lu", 0.1263, 0.431, 0.9319], ["O", 0.7317, 0.8713, 0.7209], ["O", 0.6214, 0.5497, 0.723], ["O", 0.7395, 0.296, 0.7725], ["O", 0.4054, 0.6392, 0.7285], ["Lu", 0.0831, 0.9537, 0.8165], ["O", 0.3417, 0.1399, 0.9591], ["Lu", 0.4495, 0.4951, 0.7575], ["O", 0.8793, 0.8814, 0.7958], ["Zr", 0.0103, 0.6853, 0.693], ["O", 0.1041, 0.2446, 0.9046], ["O", 0.9545, 0.4107, 0.9032], ["O", 0.0454, 0.9688, 0.9041], ["O", 0.9843, 0.0257, 0.849], ["O", 0.7036, 0.8262, 0.8407], ["Lu", 0.9215, 0.9243, 0.7485], ["O", 0.8274, 0.1518, 0.9538], ["Lu", 0.736, 0.4729, 0.7517], ["O", 0.3235, 0.0054, 0.7249], ["Lu", 0.1639, 0.4297, 0.8225], ["O", 0.4938, 0.5205, 0.666], ["O", 0.1644, 0.8289, 0.6643], ["Lu", 0.7265, 0.7123, 0.6906], ["O", 0.4231, 0.3369, 0.8912], ["Zr", 0.7263, 0.6644, 0.81], ["O", 0.8793, 0.4983, 0.7155], ["O", 0.3328, 0.1829, 0.6654], ["Lu", 0.6446, 0.9804, 0.9277], ["Lu", 0.1425, 0.1622, 0.6842], ["O", 0.6072, 0.726, 0.7812], ["O", 0.9334, 0.2318, 0.8244], ["Lu", 0.2818, 0.7153, 0.8788], ["Zr", 0.244, 0.8746, 0.7618], ["O", 0.2836, 0.5987, 0.9619], ["O", 0.33, 0.6731, 0.6656], ["O", 0.9695, 0.4503, 0.9603], ["O", 0.1252, 0.9696, 0.7676], ["Zr", 0.456, 0.6636, 0.9366], ["O", 0.8103, 0.9716, 0.9047], ["O", 0.1092, 0.6675, 0.7718], ["O", 0.5394, 0.9507, 0.7192], ["O", 0.2788, 0.1053, 0.8368], ["Zr", 0.8256, 0.0272, 0.8146], ["Zr", 0.3037, 0.5065, 0.689], ["O", 0.0003, 0.963, 0.9601], ["O", 0.6398, 0.1548, 0.9107], ["O", 0.8429, 0.1929, 0.6602], ["O", 0.5879, 0.4734, 0.7863], ["Zr", 0.4331, 0.5094, 0.8726], ["Lu", 0.4119, 0.0182, 0.8234], ["O", 0.4327, 0.8279, 0.9168], ["O", 0.9792, 0.0024, 0.663], ["O", 0.7307, 0.4247, 0.9022]]}, "definitions": "The barrier for holes is the channel's valence edge less the insulator's, and that for electrons is the insulator's conduction edge less the channel's. By our own rule, the glass's valence edge passes over one filled level for every 20 anions, which in oxides usually puts it 0.2 to 0.7 eV under the highest, and with nitrogen can put it further. Its conduction edge passes over up to as many empty levels that are spread over fewer than ten atoms.", "run_times": ["r²SCAN and HSE06 on the channel's crystal (4 atoms): 11 s on 16 vCPUs (Intel Xeon).", "melt, quench and vibrations of the glass with PET-MAD, 6 runs (100 atoms): 1,894 to 2,668 s each on 4 vCPUs (AMD EPYC).", "r²SCAN relaxation of the glass in the DFT code, 6 runs (100 atoms): 216 to 602 s each on 16 vCPUs (AMD EPYC).", "levels of the glass in the DFT code, once with HSE06 and twice with dielectric-dependent PBE0, 6 runs (100 atoms): 391 to 844 s each on 16 vCPUs (AMD EPYC, Intel Xeon).", "melt and quench of the insulator on the channel with PET-MAD, 10 runs (285 atoms): 1,438 to 1,776 s each on 16 vCPUs (AMD EPYC).", "r²SCAN relaxation of the stack in the DFT code, 10 runs (375 atoms): 479 to 1,778 s each on 16 vCPUs (AMD EPYC, Intel Xeon)."]}